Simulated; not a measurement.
{"reaction": "[Sn(C₂O₄)(OH)₂(H₂O)₂] ⇌ [Sn(C₂O₄)(OH)₃(H₂O)]⁻ + H⁺", "what": "Loss of a proton from Sn(IV) with 1 × oxalate, at a net charge of 0", "ligand": {"name": "oxalate", "as_a_neutral_molecule": "C₂H₂O₄", "SMILES_without_its_movable_protons,_and_with_its_donors_numbered": "[O-:1]C(=[O:2])C([O-:3])=[O:4]"}, "about": "An equilibrium in water at 25 °C and infinite dilution, of the sort that decides what wet etches, cleans and polishes dissolve and keep in solution. A complex here has one central atom, and is given in its lowest form found, with whatever number of bound waters that has. Ions and ligands are crossed to fill series, so many of these species would really precipitate, polymerise or react further, or form too slowly to be seen, and none of that is considered.", "series": ["Loss of a proton from M(IV) with 1 × oxalate, at a net charge of 0", "Loss of a proton from Sn(IV) with 1 × L, at a net charge of 0", "Loss of a proton from Sn(IV) with n × oxalate, at a net charge of 0", "Loss of a proton from Sn(IV) with 1 × oxalate, at a net charge of q"], "method": {"solvent": "There are two models of the water, both inside a continuum. The fuller one gives each solute 12 explicit outer waters, beyond any that are bound to its centre. The other has no outer waters. The continuum has no hydrogen bonds, and hydrates small or highly charged ions too weakly, so without outer waters a reaction that neutralises charge is often too favourable by many powers of ten.", "structures": "The learned potential OrbMol-v2, with a cheap continuum and corrections from DFT, searched the number of bound waters, the donors, the protons' places, the shape and the conformation. The lowest forms were then relaxed in B3LYP-D4 by PySCF, in C-PCM water with SMD's radii, with def2-SVP on H to F, def2-TZVP on heavier atoms (less the main groups' f functions), and diffuse functions on N, chalcogens and halogens. They were ranked by their free energy in ωB97M-V, the main method, less 8 kJ/mol for each bound water, which is our estimate of its gain from outer waters. The lowest was given outer waters, as were any close second and any likely form with one or two more bound waters, which may last only among outer ones. The lowest of those was then taken, by that method and the potential's vibrations, or by DFT's own where those were in doubt. It's used in every method. The model with no outer waters uses the form from which that cluster was begun, which needn't be its own lowest. Except under its clusters, a species is described below as it is with no outer waters.", "outer_waters": "The learned potential searched about 250 arrangements of the outer waters on that form, and B3LYP-D4 relaxed the whole of the likeliest cluster in which the solute keeps its protons and ligands. Its vibrations are from one-sided differences of DFT's forces, less the potential's estimate of their anharmonic error. A solute X has the chemical potential of X(H₂O)₁₂, less that of (H₂O)₁₂ at a twelfth of the liquid's concentration. One minimum so stands for the liquid's many arrangements. Bound waters may come off as it relaxes, which leaves more than 12 outer ones, and those further ones are subtracted at water's own chemical potential. The solute's conformation isn't searched again among the waters, so it may keep an inner hydrogen bond that they would really open. A free ligand, or an ion with only water's ligands, usually has the mean of two or three independent searches. Any CCSD(T) value with outer waters is ωB97M-V's, plus what CCSD(T) changes in the reaction without them, in which each proton is for this counted as H₃O⁺ less H₂O. There is none if a species has another form among the waters.", "free_energies": "All methods share the terms for nuclear motion: a rigid rotor with B3LYP-D4's unscaled harmonic vibrations, from differences of its forces, with Grimme's free-rotor entropy for modes under about 100 cm⁻¹. Small imaginary wavenumbers, which waters' nearly free turns often give, count as real. The terms include the spin's multiplicity and the symmetry number, which for a complex and its clusters is that of its donors on the nearest ideal polyhedron, halved if it's chiral and its ligand isn't. A linear complex has the whole molecule's, if that is larger. Other forms, conformers and orbital degeneracy aren't counted. Solutes are at 1 mol/L, and water is the pure liquid.", "energies": "Final energies are single points by PySCF, in the def2-TZVPD basis with density fitting, in SMD's continuum of water at 25 °C, with SMD18's radii for Br and I and at least 2 Å for each metal. Elements past Kr have def2's scalar-relativistic core potentials, and there is no other relativity, no spin–orbit coupling and no counterpoise correction. The second continuum is C-PCM, with 1.2 times the van der Waals radii (1.32 Å for H, and at least 2.4 Å for metals) and no surface tensions. The values in a vacuum are on the same structures. There most ions with two or more negative charges don't bind their last electrons, which only the basis holds in. CCSD(T) is a composite estimate of its basis limit in a vacuum, with ωB97M-V's solvation energy added: Hartree–Fock in quadruple zeta, MP2's correlation extrapolated from triple and quadruple zeta (both by PySCF), and Psi4's DLPNO-CCSD(T) less its local MP2 in triple zeta, with its normal cut-offs, but for a tight one on pairs and looser ones on triples. The bases are jun-cc-pV(n+d)Z for H, B to F and Al to Cl, cc-pwCVnZ for the d block, and aug-cc-pwCVnZ less its highest diffuse shell for the heavier p block, with core potentials from Cu on. The d block's outer cores and the heavier p block's d shells are correlated, and other cores are frozen. On 14 small reactions of ours, the local approximation was 0.014 eV (0.6% of their mean size) from canonical CCSD(T) on average, and at most 0.04 eV (3%), and bound every complex a little too weakly.", "water": "With outer waters, a water molecule's chemical potential is the step from (H₂O)₁₂ to (H₂O)₁₃, by the means of about 16 searches of each. Without them, it's that of one molecule in the continuum, at 55.34 mol/L.", "protons": "With outer waters, the proton's chemical potential is calculated, as the step from (H₂O)₁₂ to H⁺(H₂O)₁₂. Without them it isn't calculated: its hydration free energy is −1112.5 kJ/mol, which Tissandier and colleagues derived from measurements (as given by Kelly, Cramer and Truhlar, J. Phys. Chem. B 111, 408).", "properties": "Charges, spins and Wiberg's bond orders are of ωB97M-V's orbitals in SMD, in intrinsic atomic orbitals that are built on the free atoms' Hartree–Fock orbitals. The frontier levels are that calculation's too, where the lowest empty one is often a diffuse state, and the dipole is about the centre of mass.", "tests": "Of 464 species that were searched again with twice the starts, 13 came out over 14 kJ/mol lower with outer waters, which is 2.5 powers of ten in a constant, and 13 as much higher. The largest fall was 25 kJ/mol. Of 925 searches of outer waters on ions that had several, 1 ended over 25 kJ/mol above their middle one, or the lower of two. Such a stray is left out, but wouldn't be noticed in a complex with a ligand, which nearly always has only one. In 189 reactions with no outer waters, ωB97M-V/def2-QZVPPD was 2.9 kJ/mol from the main method on average (4.2% of their free energies' mean size). In 189 reactions with no outer waters, ωB97M-V by Psi4 was 0.9 kJ/mol from the main method on average (1.3% of their free energies' mean size).", "runs": "The runs below include those on rival forms, whose warnings needn't apply to the forms that are used."}, "results": [{"model": "with 12 outer waters", "equation": "[Sn(C₂O₄)(OH)₂(H₂O)₂] ⇌ [Sn(C₂O₄)(OH)₃(H₂O)]⁻ + H⁺", "known_error": "Against 183 pKa values of complexes and oxoacids that were measured, or follow from measured constants, ωB97M-V's values with 12 outer waters were 1.6 powers of ten off on average (26% of their mean size), with a mean error of −0.3. The other methods' average misses were: PBE0-D3(BJ) 2.2, r²SCAN-D4 2.6, CCSD(T) 2.1 (on 81). Between like-charged cases that differ only in the ion or the ligand, the 1548 changes were off by 55% of their measured mean size, and 90% of the 1221 of a power of ten or more had the right sign. Within one oxidation state, the 563 changes were off by 80% of their measured mean size, and 85% of the 362 of a power of ten or more had the right sign. The check of ωB97M-V, whose marks were 2 powers of ten, 50% and 85%, was missed. For the 50 with this case's charges, the mean error was −1.0, with a standard deviation of 2.2. For the 2 with this ion, the mean error was −1.9. Too few have this ligand to give an error for those.", "scatter": "Independent searches of one solute's outer waters scatter by about 6 kJ/mol, which here is a standard deviation of about 1.4 in the value.", "pKa": {"ωB97M-V": 0.8, "PBE0-D3(BJ)": 0.6, "r²SCAN-D4": -0.2, "CCSD(T)": 1.5}, "agreement": "The 4 methods differ in sign, and span 1.7. They share the structures and the model of the water, whose errors aren't in that spread."}, {"model": "with no outer waters", "equation": "[Sn(C₂O₄)(OH)₂(H₂O)₂] ⇌ [Sn(C₂O₄)(OH)₃(H₂O)]⁻ + H⁺", "known_error": "Against 184 pKa values of complexes and oxoacids that were measured, or follow from measured constants, ωB97M-V's values with no outer waters were 3.7 powers of ten off on average (61% of their mean size), with a mean error of −1.6. The other methods' average misses were: PBE0-D3(BJ) 3.7, r²SCAN-D4 3.6, LC-ωPBE-D3(BJ) 3.8, CCSD(T) 4.3 (on 98). Between like-charged cases that differ only in the ion or the ligand, the 1583 changes were off by 91% of their measured mean size, and 87% of the 1256 of a power of ten or more had the right sign. Within one oxidation state, the 564 changes were off by 118% of their measured mean size, and 85% of the 363 of a power of ten or more had the right sign. The check of ωB97M-V, whose marks were 2 powers of ten, 50% and 85%, was missed. For the 51 with this case's charges, the mean error was −1.4, with a standard deviation of 3.9. For the 2 with this ion, the mean error was −1.9. Too few have this ligand to give an error for those.", "pKa": {"ωB97M-V": -2.1, "PBE0-D3(BJ)": 0.7, "r²SCAN-D4": -0.5, "LC-ωPBE-D3(BJ)": 0.7, "CCSD(T)": 0.2}, "agreement": "The 5 methods differ in sign, and span 2.8, or 133% of ωB97M-V's value. They share the structures and the model of the water, whose errors aren't in that spread.", "in_another_continuum": {"ωB97M-V in C-PCM": -3.8}}], "free_energy's_parts_kJ_per_mol": {"ωB97M-V energy in a vacuum": 1262.1, "ωB97M-V SMD solvation": -106.9, "the protons' cited hydration": -1112.5, "B3LYP-D4 nuclear motion, with spin and symmetry": -54.6, "total with no outer waters": -11.9, "ωB97M-V change to the model with outer waters": 16.6, "total with 12 outer waters": 4.7}, "species": [{"species": "[Sn(C₂O₄)(OH)₂(H₂O)₂]", "spin": "singlet", "coordination_number": 6, "shape": "octahedral", "opposite_each_other": ["H₂O and H₂O", "OH and carboxyl O of C₂O₄", "OH and carboxyl O of C₂O₄"], "bonds_to_the_centre": [{"donor": "carboxyl O of C₂O₄", "B3LYP-D4_lengths_Å": [2.104, 2.105], "ωB97M-V_bond_orders": [0.43, 0.43]}, {"donor": "OH", "B3LYP-D4_lengths_Å": [1.994, 1.994], "ωB97M-V_bond_orders": [0.66, 0.66]}, {"donor": "H₂O", "B3LYP-D4_lengths_Å": [2.215, 2.215], "ωB97M-V_bond_orders": [0.32, 0.32]}], "ωB97M-V_charges_e": {"Sn": 2.01, "C₂O₄": -1.37, "OH, on average": -0.53, "H₂O, on average": 0.21}, "most_positive_proton": {"on": "O", "ωB97M-V_charge_e": 0.453, "B3LYP-D4_bond_length_Å": 0.975}, "ωB97M-V_levels_eV": {"highest filled": -10.369, "lowest empty": 0.115}, "ωB97M-V_dipole_D": 16.94, "ωB97M-V_SMD_solvation_energy_kJ_per_mol": -235.7, "CCSD_T1_diagnostic": 0.016, "B3LYP-D4_zero_point_energy_kJ_per_mol": 268.3, "symmetry_number": 2, "searched": {"relaxations by the learned potential": 440, "constitutions ranked by DFT": 36, "forms that DFT began to relax": 12}, "other_forms": [{"form": "[Sn(C₂O₄)(OH)₂(H₂O)₃]", "spin": "singlet", "shape": "pentagonal bipyramidal", "donors": {"carboxyl O of C₂O₄": 2, "H₂O": 3, "OH": 2}, "free_energy_above_it_with_no_outer_waters_kJ_per_mol": {"ωB97M-V": 15.2, "PBE0-D3(BJ)": 20.9, "r²SCAN-D4": 13.4, "LC-ωPBE-D3(BJ)": 23.2}}], "B3LYP-D4_harmonic_wavenumbers_cm⁻¹": "58 67 77 99 110 128 137 149 161 172 178 185 205 220 272 286 331 344 354 488 489 501 559 575 586 593 703 709 792 850 870 904 924 1272 1370 1573 1578 1727 1741 3704 3704 3770 3775 3778 3778", "B3LYP-D4_atoms_Å": "Sn 0.000 0.000 0.000; O 0.776 -1.936 0.272; C 1.941 -2.170 -0.253; O 2.536 -3.234 -0.188; C 2.570 -0.954 -1.012; O 1.838 0.118 -1.018; O 3.665 -1.055 -1.542; O -1.511 -0.514 1.195; O -0.409 1.841 -0.647; O 1.190 0.652 1.750; O -0.872 -0.840 -1.855; H -2.150 0.214 1.277; H -1.236 2.170 -0.256; H 0.682 1.054 2.478; H 1.927 1.260 1.556; H -1.137 -1.777 -1.821; H -1.633 -0.348 -2.215", "forms_compared_with_outer_waters": {"about": "Each is from its own search, and as DFT left it. Their free energies are by ωB97M-V and the learned potential's vibrations, and are unsure by about 10 kJ/mol. ", "forms": [{"form": "[Sn(C₂O₄)(OH)₂(H₂O)₂]", "spin": "singlet", "shape": "octahedral", "donors": {"carboxyl O of C₂O₄": 2, "OH": 2, "H₂O": 2}, "free_energy_kJ_per_mol": 0}, {"form": "[Sn(C₂O₄)(OH)₂(H₂O)₃]", "spin": "singlet", "shape": "pentagonal bipyramidal", "donors": {"carboxyl O of C₂O₄": 2, "H₂O": 3, "OH": 2}, "free_energy_kJ_per_mol": 26}]}, "its_clusters_with_outer_waters": [{"hydrogen_bonds_given_to_the_outer_waters": 5, "hydrogen_bonds_taken_from_them": 6, "ωB97M-V_charge_on_them_e": 0.14, "B3LYP-D4_bonds_to_the_centre_Å": {"carboxyl O of C₂O₄": [2.114, 2.14], "OH": [2.001, 2.029], "H₂O": [2.113, 2.157]}, "ωB97M-V_chemical_potential_less_that_with_no_outer_waters_kJ_per_mol": -29.1}], "the_first_cluster's_B3LYP-D4_atoms_Å": "Sn 0.000 0.000 0.000; O 1.349 -1.512 0.603; C 2.540 -1.466 0.113; O 3.391 -2.335 0.272; C 2.855 -0.189 -0.732; O 1.851 0.612 -0.883; O 3.978 -0.010 -1.187; O -1.389 -0.949 1.133; O -1.065 1.508 -0.773; O 0.690 1.118 1.711; O -0.264 -1.142 -1.759; H -2.262 -0.897 0.709; H -1.356 2.137 -0.072; H -0.040 1.151 2.398; H 0.888 2.091 1.481; H -0.709 -2.052 -1.711; H -0.445 -0.680 -2.642; O -1.271 -3.524 -1.544; H -1.209 -3.682 -0.568; H -2.216 -3.578 -1.755; O 1.724 -4.630 0.965; H 0.836 -4.226 1.088; H 2.328 -3.874 0.821; O -0.577 0.096 -4.028; H -1.454 -0.021 -4.424; H -0.520 1.059 -3.801; O -0.903 -3.630 1.157; H -1.085 -2.660 1.264; H -1.539 -4.089 1.726; O 1.515 -5.876 -1.491; H 1.613 -5.446 -0.606; H 2.188 -6.572 -1.500; O 1.910 3.313 -1.498; H 1.975 2.357 -1.282; H 1.170 3.328 -2.144; O -1.802 3.197 1.324; H -1.856 2.540 2.055; H -2.644 3.675 1.327; O -1.546 1.085 3.120; H -1.648 0.925 4.090; H -1.757 0.247 2.659; O 0.962 3.636 1.101; H -0.011 3.758 1.093; H 1.243 3.647 0.155; O -0.352 2.653 -3.049; H -1.028 3.284 -3.337; H -0.674 2.286 -2.176; O 4.470 2.463 -2.551; H 4.335 1.597 -2.114; H 3.656 2.953 -2.323; O -1.799 0.759 5.823; H -2.653 0.389 6.096; H -1.140 0.153 6.200"}, {"species": "[Sn(C₂O₄)(OH)₃(H₂O)]⁻", "spin": "singlet", "coordination_number": 6, "shape": "distorted octahedral", "opposite_each_other": ["H₂O and OH", "OH and carboxyl O of C₂O₄", "OH and carboxyl O of C₂O₄"], "bonds_to_the_centre": [{"donor": "carboxyl O of C₂O₄", "B3LYP-D4_lengths_Å": [2.131, 2.139], "ωB97M-V_bond_orders": [0.39, 0.38]}, {"donor": "OH", "B3LYP-D4_lengths_Å": [2.018, 2.018, 2.025], "ωB97M-V_bond_orders": [0.61, 0.61, 0.61]}, {"donor": "H₂O", "B3LYP-D4_lengths_Å": [2.321], "ωB97M-V_bond_orders": [0.25]}], "ωB97M-V_charges_e": {"Sn": 1.97, "C₂O₄": -1.43, "OH, on average": -0.57, "H₂O": 0.17}, "most_positive_proton": {"on": "O", "ωB97M-V_charge_e": 0.439, "B3LYP-D4_bond_length_Å": 0.973}, "ωB97M-V_levels_eV": {"highest filled": -10.16, "lowest empty": 0.34}, "ωB97M-V_dipole_D": 16.56, "ωB97M-V_SMD_solvation_energy_kJ_per_mol": -342.6, "CCSD_T1_diagnostic": 0.0163, "B3LYP-D4_zero_point_energy_kJ_per_mol": 233.9, "symmetry_number": 1, "searched": {"relaxations by the learned potential": 220, "constitutions ranked by DFT": 18, "forms that DFT began to relax": 9}, "other_forms": [{"form": "[Sn(C₂O₄)(OH)₃]⁻", "spin": "singlet", "shape": "trigonal bipyramidal", "donors": {"carboxyl O of C₂O₄": 2, "OH": 3}, "free_energy_above_it_with_no_outer_waters_kJ_per_mol": {"ωB97M-V": 14.3, "PBE0-D3(BJ)": 8.0, "r²SCAN-D4": 15.8, "LC-ωPBE-D3(BJ)": 9.9}}], "B3LYP-D4_harmonic_wavenumbers_cm⁻¹": "67i 59 65 87 98 119 137 153 155 166 180 186 204 215 252 271 279 355 484 490 534 545 549 557 588 613 788 846 851 857 890 904 1293 1391 1575 1707 1718 3724 3782 3784 3789 3802", "B3LYP-D4_atoms_Å": "Sn 0.000 0.000 0.000; O 1.992 -3.218 1.685; C 1.245 -2.311 1.337; O 1.513 -1.441 0.421; C -0.154 -2.142 2.022; O -0.862 -1.156 1.580; O -0.500 -2.916 2.907; O 1.402 1.047 -1.005; O -0.709 -1.218 -1.454; O -1.556 1.271 0.186; O 0.942 1.012 1.865; H 0.999 1.804 -1.459; H -1.513 -0.842 -1.847; H -1.378 2.101 -0.284; H 0.291 1.404 2.473; H 1.543 1.736 1.620", "its_clusters_with_outer_waters": [{"hydrogen_bonds_given_to_the_outer_waters": 4, "hydrogen_bonds_taken_from_them": 7, "ωB97M-V_charge_on_them_e": -0.16, "B3LYP-D4_bonds_to_the_centre_Å": {"carboxyl O of C₂O₄": [2.134, 2.149], "OH": [2.029, 2.032, 2.034], "H₂O": [2.198]}, "ωB97M-V_chemical_potential_less_that_with_no_outer_waters_kJ_per_mol": -19.5}], "the_first_cluster's_B3LYP-D4_atoms_Å": "Sn 0.000 0.000 0.000; O 1.996 -3.462 1.139; C 1.240 -2.515 0.924; O 1.423 -1.610 0.030; C -0.056 -2.347 1.783; O -0.764 -1.317 1.495; O -0.331 -3.160 2.665; O 1.204 1.087 -1.220; O -1.029 -0.993 -1.444; O -1.464 1.336 0.454; O 1.215 0.709 1.688; H 0.652 1.554 -1.898; H -1.774 -0.466 -1.774; H -1.060 2.188 0.730; H 0.669 1.076 2.454; H 1.785 1.474 1.386; O -2.763 1.645 -1.882; H -2.390 1.609 -0.960; H -3.504 2.268 -1.847; O 5.043 1.788 0.730; H 5.042 0.926 0.234; H 5.756 2.308 0.330; O 2.492 2.724 0.496; H 2.139 2.247 -0.297; H 3.450 2.478 0.554; O -1.536 -3.582 -0.805; H -1.581 -4.059 -1.646; H -1.379 -2.637 -1.060; O 5.014 -0.520 -0.688; H 4.865 -1.400 -0.272; H 4.327 -0.447 -1.395; O 3.053 -0.288 -2.604; H 2.350 0.223 -2.119; H 3.318 0.282 -3.342; O -0.402 2.316 -3.097; H -1.301 2.153 -2.717; H -0.296 3.279 -3.090; O -0.198 1.912 3.568; H -0.234 2.704 2.990; H -1.098 1.510 3.480; O -2.635 0.777 2.956; H -2.583 -0.169 3.218; H -2.316 0.827 2.026; O -2.507 -1.855 4.013; H -1.802 -2.374 3.565; H -3.319 -2.362 3.862; O 4.649 -3.051 0.419; H 3.700 -3.229 0.613; H 4.891 -3.707 -0.253; O -0.060 3.664 1.374; H 0.871 3.542 1.093; H -0.269 4.594 1.203"}], "run_times": ["a search by a learned potential (OrbMol-v2, with a cheap continuum), with single points by B3LYP-D4 in C-PCM water in PySCF (20 atoms): 199 s on 16 vCPUs (Intel Xeon).", "relaxation of the likeliest forms by B3LYP-D4 in C-PCM water, in PySCF, 3 runs (19 to 20 atoms): 279 to 963 s each on 8 vCPUs (AMD EPYC, Intel Xeon).", "a search by a learned potential (OrbMol-v2, with a cheap continuum), with single points and forces by B3LYP-D4 in C-PCM water in PySCF, 2 runs (19 to 20 atoms): 355 to 435 s each on 16 vCPUs (AMD EPYC).", "a search by a learned potential (OrbMol-v2, with a cheap continuum), with single points by B3LYP-D4 in C-PCM water in PySCF (3 atoms): 18 s on 8 vCPUs (AMD EPYC).", "relaxation of the likeliest forms by B3LYP-D4 in C-PCM water, in PySCF (3 atoms): 17 s on 4 vCPUs (AMD EPYC).", "vibrations by B3LYP-D4 in C-PCM water, in PySCF (3 atoms): 5 s on 4 vCPUs (AMD EPYC).", "def2-TZVPD single points in PySCF, in four functionals in SMD water, and in ωB97M-V also in C-PCM and a vacuum, 11 runs (3 to 20 atoms): 11 to 771 s each on 4 vCPUs (AMD EPYC, Intel Xeon).", "vibrations by B3LYP-D4 in C-PCM water, in PySCF, 4 runs (13 to 20 atoms): 197 to 435 s each on 16 vCPUs (AMD EPYC, Intel Xeon).", "a search of outer waters by a learned potential (OrbMol-v2, with a cheap continuum), 3 runs (52 to 56 atoms): 703 to 1,611 s each on 32 vCPUs (AMD EPYC, Intel Xeon).", "relaxation with outer waters by B3LYP-D4 in C-PCM water, in PySCF, 3 runs (52 to 56 atoms): 851 to 1,563 s each on 16 vCPUs (Intel Xeon).", "def2-TZVPD single points in PySCF, in three functionals in SMD water, 3 runs (52 to 56 atoms): 827 to 1,075 s each on 32 vCPUs (AMD EPYC, Intel Xeon).", "vibrations with outer waters by B3LYP-D4 in C-PCM water, in PySCF, 4 runs (52 to 53 atoms): 2,027 to 3,833 s each on 32 vCPUs (AMD EPYC, Intel Xeon)."]}